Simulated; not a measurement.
{"material": "amorphous SiO₂/largely crystalline HfO₂ with an oxide layer of 75% Yb and 25% Ti", "family": "dipole layers between amorphous silica and largely crystalline hafnia", "design": {"dopant": "Ti", "codopant": "Yb", "share": 75}, "added_cations_1e14_per_cm2": {"Ti": 1.81, "Yb": 5.44}, "method": "Learned potentials made this structure. NEP89 quenched the two films, and PET-MAD relaxed them, and then, with every mass set to 25 u, melted the middle of the stack at 5000 K, held it at 3200 K for 4.5 ps, cooled it to 1400 K in 9 ps and then to 100 K, and relaxed it. r²SCAN in VASP at 420 eV (PAW, Γ point, dipole correction) then relaxed it for up to 12 steps, towards 0.12 eV/Å. Atoms tagged 0 stayed where the potentials put them, and those tagged 2 moved as one body. A threshold shift is the vacuum step of a blank, which is the same stack with a layer of HfO₂, less this stack's. The learned potential is poor for open 4f shells, so it melted Lu in place of Yb, and only the DFT relaxation tells the two apart. There Yb is trivalent, with its 4f electrons held in the core, so their levels are left out of the gap. Our DFT code has no PAW file of Eu, Gd or Yb with 4f in the core, so VASP calculated these cells. The undoped ones are our DFT code's.", "check_against_measurements": "This method missed its check: for six elements, differences between mean shifts were 0.32 V off, where 0.25 was allowed and predicting no change gives 0.44. That supports a large change's direction, and not its size. The other quantities are unchecked. Measured with Ti alone, in other stacks: about +0.25 V for 1 nm of its oxide (Maeng et al., Applied Physics Letters 96, 082905, 2010). No measured shift was compared for Yb.", "limits": "There is no silicon channel, gate metal or fixed charge, and the layer was put at the interface by hand. The potentials have no explicit long-range electrostatics. PET-MAD's energies favour large dipoles more than r²SCAN's do, so it probably exaggerates differences between layers. The slab's free faces can set its gap. The melt's height is fixed by an assumed volume for each oxide, which the added thickness mostly repeats.", "note": "This is one small glass. Its step scatters from glass to glass by 0.6 to 1.2 V, depending on the layer, so only the mean of many is a prediction. A state's shares are of its weight inside VASP's PAW spheres, and another division would give other shares.", "zero_of_the_shifts": "The blank only adds HfO₂ to HfO₂, which should shift nothing, yet its vacuum step lies 0.26 ± 0.05 V from that of the stack with no layer, for an unknown cause. So the zero of these shifts is unsure by about that much, and those from the blank were mostly more negative than the measured ones. This layer's mean shift is negative from the blank and positive from the stack with no layer, so the calculation doesn't show which way it moves a threshold.", "threshold_shift_of_all_cells_V": {"mean": -0.137, "standard_error": 0.068, "cells": 126, "mean_from_the_stack_with_no_layer": 0.123}, "r2SCAN": {"vacuum_step_hafnia_less_silica_eV": -0.747, "slab_gap_eV": 2.994, "highest_filled_state_shares": {"O": 0.93, "Si": 0.0, "Hf": 0.07, "Ti": 0.0, "Yb": 0.0}, "lowest_empty_state_shares": {"O": 0.11, "Si": 0.0, "Hf": 0.01, "Ti": 0.86, "Yb": 0.01}, "threshold_shift_V": -0.846, "largest_force_left_eV_per_angstrom": 0.239, "dopants": {"Ti": {"effective_coordination_number": 4.13, "oxygen_bond_angstrom": 1.863, "share_of_its_oxygens_on_Si": 0.22, "share_of_its_oxygens_on_Hf": 0.56}, "Yb": {"effective_coordination_number": 5.55, "oxygen_bond_angstrom": 2.222, "share_of_its_oxygens_on_Si": 0.44, "share_of_its_oxygens_on_Hf": 0.59}}, "Si_O_Si_bridges": 42, "oxygens_on_one_Si": 12, "O_O_bonds": 0}, "structure_from_the_learned_potentials": {"cell_angstrom": [10.5, 10.5, 29.0], "elements": "O O O Si O O Si O O Si Si Si O O Si Si O Si O Si O Si Si Si O O Si O Si O O O Si Si O O Si O O Si O O Si O O O O O O O O O O Si O Si Si O O Si O O O O O O O O Si O O O O O O O Hf Hf Hf Hf Hf Hf O Hf O Hf O O O O Hf O Hf O O O Hf O O Hf O O O O O O Hf Hf O O O O Hf Hf O O O O O O O O O O Hf O O O O O Hf Hf Hf Hf O Hf O Hf O O O O O Hf O O O Ti Yb Yb O O O Yb O O O O O O Ti Yb Yb Yb O", "tags": "100100001000001110111101111100100010100001000010111100110001100001110101211222212111111212221122221122111111212121212111212221212211222212121221111111111111111111111", "positions_angstrom": [[2.066, 0.567, 12.996], [1.394, 6.51, 7.419], [8.62, 4.161, 5.162], [0.882, 7.345, 11.067], [8.257, 10.079, 8.702], [5.277, 7.773, 5.634], [3.845, 8.242, 6.202], [9.301, 0.424, 6.6], [5.375, 6.697, 14.256], [4.896, 7.31, 8.912], [1.675, 0.043, 8.788], [8.517, 4.153, 8.29], [9.757, 8.275, 7.333], [2.667, 0.768, 7.751], [7.479, 0.665, 9.796], [7.347, 4.701, 11.247], [6.978, 6.134, 12.028], [6.628, 7.547, 6.488], [4.329, 5.913, 9.534], [2.359, 10.139, 11.74], [4.183, 2.306, 10.006], [5.293, 9.347, 11.228], [4.367, 3.67, 6.205], [6.739, 10.373, 15.183], [8.244, 1.094, 11.157], [2.018, 6.229, 10.78], [5.736, 6.966, 12.711], [1.618, 8.7, 11.561], [2.022, 5.938, 6.037], [6.277, 7.185, 8.055], [6.21, 10.353, 10.442], [3.202, 4.806, 6.07], [3.911, 0.792, 6.74], [8.727, 9.536, 7.251], [6.687, 2.049, 9.28], [3.847, 7.892, 7.806], [0.42, 6.581, 13.859], [3.892, 2.138, 5.782], [4.679, 3.568, 7.794], [0.535, 7.675, 8.14], [0.061, 2.708, 6.331], [10.463, 6.908, 12.313], [7.195, 4.681, 5.832], [7.486, 8.92, 6.42], [1.434, 8.998, 8.384], [0.747, 5.16, 5.32], [9.41, 6.467, 14.58], [3.81, 9.864, 5.959], [0.051, 7.329, 9.67], [7.842, 3.894, 12.596], [3.995, 9.975, 11.934], [5.17, 2.34, 12.494], [7.202, 4.192, 7.37], [10.064, 4.243, 5.982], [6.066, 8.501, 12.369], [3.507, 5.726, 10.919], [5.148, 2.332, 8.723], [7.341, 6.294, 5.771], [0.371, 0.977, 8.586], [4.685, 3.2, 11.249], [2.153, 0.299, 10.284], [2.702, 7.331, 5.447], [9.688, 4.899, 7.433], [8.979, 2.593, 8.407], [5.714, 4.137, 5.354], [4.798, 8.299, 10.13], [3.453, 4.221, 11.548], [8.239, 4.726, 9.852], [9.943, 1.676, 7.455], [4.246, 6.51, 12.147], [5.21, 1.019, 7.736], [1.37, 4.235, 18.235], [10.079, 0.758, 23.838], [3.35, 6.43, 16.298], [5.686, 7.146, 17.762], [1.33, 3.151, 21.822], [3.083, 4.568, 22.303], [1.33, 1.906, 23.41], [8.336, 7.15, 23.413], [6.504, 0.161, 18.624], [6.582, 4.57, 22.303], [8.537, 8.087, 19.772], [10.118, 4.159, 20.198], [3.376, 0.319, 17.686], [8.106, 1.291, 18.066], [2.958, 5.574, 18.18], [6.512, 4.196, 19.858], [8.341, 8.4, 21.83], [8.144, 9.258, 18.046], [1.332, 5.679, 22.023], [10.083, 9.815, 22.316], [1.334, 8.4, 21.83], [10.035, 0.014, 18.139], [6.808, 6.735, 19.901], [10.086, 8.447, 23.792], [3.081, 8.449, 23.786], [8.331, 1.904, 23.408], [3.08, 3.201, 23.778], [8.542, 4.04, 17.955], [6.845, 5.478, 18.214], [10.08, 3.2, 23.783], [4.831, 0.43, 22.019], [4.588, 9.641, 18.82], [5.1, 1.746, 17.993], [9.816, 9.643, 20.059], [2.958, 1.672, 19.318], [4.856, 2.925, 19.669], [1.388, 2.876, 19.752], [4.833, 5.683, 22.015], [3.594, 1.476, 16.037], [6.579, 3.2, 23.774], [4.743, 4.335, 17.813], [3.08, 9.817, 22.312], [1.584, 8.272, 16.552], [3.086, 6.006, 23.831], [7.274, 5.676, 15.936], [8.334, 0.427, 22.024], [6.423, 1.592, 20.087], [3.451, 6.931, 19.466], [10.382, 1.655, 19.433], [3.081, 0.76, 23.834], [1.153, 6.688, 17.731], [1.329, 0.428, 22.025], [4.829, 3.156, 21.82], [6.581, 9.818, 22.311], [10.007, 6.786, 20.07], [6.583, 6.006, 23.83], [10.226, 9.002, 16.57], [8.337, 3.151, 21.822], [8.334, 5.68, 22.019], [8.637, 2.39, 16.409], [5.148, 7.886, 19.73], [4.83, 1.906, 23.404], [4.834, 7.153, 23.409], [10.082, 6.005, 23.835], [10.083, 4.566, 22.308], [5.753, 0.389, 14.0], [1.333, 7.152, 23.414], [6.693, 9.363, 20.206], [6.584, 8.448, 23.783], [8.565, 6.637, 18.002], [4.832, 8.405, 21.827], [6.579, 0.76, 23.832], [10.175, 5.494, 18.659], [5.91, 4.14, 10.767], [10.278, 1.465, 16.712], [4.048, 3.599, 14.833], [4.866, 2.945, 16.408], [7.289, 1.75, 12.903], [3.791, 1.354, 13.926], [3.193, 4.232, 20.105], [8.021, 0.886, 14.951], [6.532, 2.88, 15.892], [8.38, 2.695, 19.741], [7.078, 8.778, 15.044], [3.354, 9.22, 16.261], [1.369, 5.298, 13.894], [9.105, 3.774, 15.001], [5.944, 10.269, 16.598], [1.228, 7.753, 14.637], [8.116, 5.08, 14.49], [8.54, 7.85, 16.238], [5.071, 8.012, 15.994], [3.38, 5.492, 14.362], [1.566, 9.99, 17.965]]}, "structure_after_r2SCAN": {"cell_angstrom": [10.5, 10.5, 29.0], "elements": "O O O Si O O Si O O Si Si Si O O Si Si O Si O Si O Si Si Si O O Si O Si O O O Si Si O O Si O O Si O O Si O O O O O O O O O O Si O Si Si O O Si O O O O O O O O Si O O O O O O O Hf Hf Hf Hf Hf Hf O Hf O Hf O O O O Hf O Hf O O O Hf O O Hf O O O O O O Hf Hf O O O O Hf Hf O O O O O O O O O O Hf O O O O O Hf Hf Hf Hf O Hf O Hf O O O O O Hf O O O Ti Yb Yb O O O Yb O O O O O O Ti Yb Yb Yb O", "tags": "100100001000001110111101111100100010100001000010111100110001100001110101211222212111111212221122221122111111212121212111212221212211222212121221111111111111111111111", "positions_angstrom": [[2.107, 0.417, 13.015], [1.394, 6.51, 7.419], [8.62, 4.161, 5.162], [1.007, 7.209, 11.014], [8.257, 10.079, 8.702], [5.277, 7.773, 5.634], [3.845, 8.242, 6.202], [9.301, 0.424, 6.6], [5.703, 6.232, 14.015], [4.896, 7.31, 8.912], [1.675, 0.043, 8.788], [8.517, 4.153, 8.29], [9.757, 8.275, 7.333], [2.667, 0.768, 7.751], [7.511, 0.671, 9.815], [7.42, 4.721, 11.132], [7.001, 6.218, 11.602], [6.628, 7.547, 6.488], [4.448, 5.868, 9.52], [2.392, 10.04, 11.724], [4.208, 2.287, 10.026], [5.357, 9.313, 11.232], [4.367, 3.67, 6.205], [7.13, 9.88, 14.902], [8.29, 1.124, 11.157], [2.125, 6.1, 10.634], [5.848, 6.853, 12.542], [1.731, 8.568, 11.519], [2.022, 5.938, 6.037], [6.277, 7.185, 8.055], [6.273, 10.308, 10.446], [3.202, 4.806, 6.07], [3.911, 0.792, 6.74], [8.727, 9.536, 7.251], [6.693, 2.02, 9.259], [3.847, 7.892, 7.806], [0.834, 6.034, 13.686], [3.892, 2.138, 5.782], [4.679, 3.568, 7.794], [0.535, 7.675, 8.14], [0.061, 2.708, 6.331], [10.711, 6.641, 12.294], [7.195, 4.681, 5.832], [7.486, 8.92, 6.42], [1.434, 8.998, 8.384], [0.747, 5.16, 5.32], [9.914, 5.893, 14.54], [3.81, 9.864, 5.959], [0.095, 7.277, 9.671], [7.941, 4.003, 12.512], [4.058, 9.97, 11.936], [5.364, 2.19, 12.462], [7.202, 4.192, 7.37], [10.064, 4.243, 5.982], [6.08, 8.43, 12.376], [3.618, 5.653, 10.894], [5.148, 2.332, 8.723], [7.341, 6.294, 5.771], [0.371, 0.977, 8.586], [4.839, 3.099, 11.271], [2.169, 0.239, 10.29], [2.702, 7.331, 5.447], [9.688, 4.899, 7.433], [8.979, 2.593, 8.407], [5.714, 4.137, 5.354], [4.797, 8.312, 10.118], [3.675, 4.187, 11.638], [8.343, 4.746, 9.8], [9.943, 1.676, 7.455], [4.283, 6.536, 12.087], [5.21, 1.019, 7.736], [2.006, 3.65, 17.939], [10.753, 0.09, 23.523], [3.903, 5.959, 16.152], [6.37, 6.64, 17.52], [2.003, 2.483, 21.507], [3.756, 3.9, 21.988], [2.003, 1.237, 23.095], [9.009, 6.482, 23.098], [7.12, -0.418, 18.336], [7.255, 3.901, 21.987], [9.17, 7.478, 19.468], [10.771, 3.534, 19.881], [4.023, -0.253, 17.398], [8.702, 0.724, 17.736], [3.571, 4.999, 17.969], [7.185, 3.578, 19.55], [9.015, 7.731, 21.515], [8.732, 8.711, 17.745], [2.005, 5.01, 21.708], [10.756, 9.146, 22.001], [2.007, 7.732, 21.514], [10.672, -0.579, 17.835], [7.452, 6.13, 19.638], [10.759, 7.778, 23.477], [3.755, 7.78, 23.471], [9.005, 1.235, 23.093], [3.753, 2.533, 23.463], [9.169, 3.455, 17.598], [7.462, 4.922, 17.95], [10.754, 2.531, 23.468], [5.504, -0.238, 21.704], [5.208, 9.071, 18.572], [5.776, 1.24, 17.664], [10.466, 9.015, 19.712], [3.616, 1.097, 18.996], [5.521, 2.333, 19.366], [2.034, 2.278, 19.437], [5.506, 5.014, 21.7], [4.088, 1.009, 15.853], [7.252, 2.531, 23.459], [5.393, 3.835, 17.567], [3.753, 9.148, 21.997], [2.19, 7.688, 16.374], [3.76, 5.337, 23.516], [7.699, 5.188, 15.752], [9.007, -0.242, 21.708], [7.061, 0.982, 19.782], [4.128, 6.341, 19.221], [11.037, 1.059, 19.067], [3.754, 0.092, 23.519], [1.782, 6.131, 17.581], [2.002, -0.24, 21.71], [5.502, 2.488, 21.504], [7.254, 9.149, 21.996], [10.602, 6.157, 19.803], [7.256, 5.338, 23.515], [10.827, 8.372, 16.298], [9.01, 2.483, 21.506], [9.007, 5.011, 21.704], [9.248, 1.779, 16.094], [5.81, 7.308, 19.444], [5.503, 1.238, 23.089], [5.508, 6.484, 23.094], [10.755, 5.336, 23.52], [10.756, 3.898, 21.992], [6.116, 0.134, 13.86], [2.006, 6.483, 23.099], [7.352, 8.755, 19.901], [7.257, 7.78, 23.468], [9.198, 6.068, 17.713], [5.506, 7.736, 21.512], [7.252, 0.091, 23.517], [10.799, 4.91, 18.373], [6.033, 4.026, 10.718], [10.87, 0.869, 16.348], [4.313, 3.23, 14.763], [5.371, 2.496, 16.119], [7.538, 1.702, 13.05], [4.01, 1.02, 13.761], [3.837, 3.617, 19.809], [8.444, 0.359, 14.77], [6.961, 2.478, 15.332], [9.029, 2.103, 19.412], [7.519, 8.292, 14.725], [3.896, 8.695, 15.952], [1.668, 4.694, 13.539], [9.405, 3.041, 14.487], [6.394, 9.69, 16.359], [1.888, 7.011, 14.466], [8.559, 4.575, 14.318], [9.007, 7.385, 16.019], [5.6, 7.46, 15.79], [3.634, 5.121, 14.163], [2.189, 9.413, 17.695]]}, "run_times": ["melt and quench of 2 cells with the learned potential PET-MAD, 64 runs (165 atoms): 2,220 to 6,643 s each on 4 vCPUs (AMD EPYC, Intel Xeon).", "r²SCAN relaxation in VASP, 127 runs (165 atoms): 1,233 to 15,288 s each on 16 vCPUs (AMD EPYC, Intel Xeon).", "HSE06 single point in VASP, 4 runs (165 atoms): 1,239 to 1,842 s each on 16 vCPUs (AMD EPYC, Intel Xeon)."]}